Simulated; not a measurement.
{"formula": "YCoGa4", "space_group": "Cmcm", "property": "relaxed structure and formation energy", "method": {"name": "r²SCAN", "program": "dft", "known_error": "On alloys and other crystals with few anions or none in our tests, it missed measured formation enthalpies by 0.05 eV per atom and volumes by 1.5% on average. Its competing phases and elements may have used any of our builds. Put on one zero, their energies agreed within 0.13 meV per atom in nine of ten, but about one magnetic run in fifty ended in another state."}, "notes": ["A learned potential took the relaxation's first steps, and DFT finished it. No distortion of lower symmetry was looked for, except any that an order of spins or orbitals brings, so the crystal may be unstable against one.", "The hull is built from a list of measured and predicted phases of these elements, in the same method. Most of those were relaxed by a learned potential and then loosely by DFT, which in a few left the potential's cell as it was.", "In our tests the cohesive energies of 22 transition metals missed by 0.4 eV per atom on average, and a compound carries its elements' errors in proportion.", "The states at the Fermi level are averaged over about 0.1 eV.", "A label such as Ga1 counts that element's sites, in the structure's order.", "The formation energy is relative to hcp Y (ferromagnetic in r²SCAN, unlike the real metal; the moments lower that metal by about 40 meV per Y atom), ferromagnetic fcc Co (lower in r²SCAN than its usual form) and α-Ga.", "Our list of phases has no other structure of this formula, so none was compared.", "r²SCAN puts the magnetic metals Cr, Fe and Co too low in energy beside many of their compounds, so one that has been made can seem unstable, most of all where that element is among its competing phases. In our tests, the formation energies of CoSb, Co₂P, Zr₂Co, HfCo₂, FeGe, FeSi and Cr₃Si lay about 0.1 to 0.2 eV per atom above measured ones, but those of Pt's alloys with Cr or Fe (CrPt₃, FePt, FePt₃ and Fe₃Pt) lay about as far below."], "structure": {"cell": {"a": 4.059, "b": 15.399, "c": 6.42}, "sites": [["Y", "4c", 0, 0.381, 0.25], ["Co", "4c", 0, 0.7231, 0.25], ["Ga", "4a", 0, 0, 0], ["Ga", "4c", 0, 0.5738, 0.25], ["Ga", "8f", 0, 0.1886, 0.0513]], "relaxed_in": "r²SCAN", "before_relaxation": {"source": "a calculated one from the Alexandria database", "space_group": "Cmcm", "cell": {"a": 4.121, "b": 15.491, "c": 6.464}, "sites": [["Y", "4c", 0, 0.3803, 0.25], ["Co", "4c", 0, 0.7226, 0.25], ["Ga", "4a", 0, 0, 0], ["Ga", "4c", 0, 0.5723, 0.25], ["Ga", "8f", 0, 0.1877, 0.0502]]}}, "values": {"formation_energy_eV_per_atom": -0.48, "energy_above_hull_meV_per_atom": 18, "cohesive_energy_eV_per_atom": 3.85, "band_gap_eV": 0.0, "states_at_fermi_level_per_eV_per_atom": 0.32, "unenhanced_sommerfeld_coefficient_mJ_per_K2_per_mol_of_atoms": 0.74, "density_g_per_cm3": 7.06, "volume_Å3_per_atom": 16.72, "magnetic_order": "none", "dimensions_of_bonding": 3, "is_polar": false, "nearest_neighbours_Å": {"Co–Ga": 2.3, "Ga–Ga": 2.55, "Y–Ga": 2.97}, "neighbours": {"Y": "13 Ga at 2.97 to 3.28 Å and 2 Co at 3.17 Å", "Co": "7 Ga (1 at 2.30, 2 at 2.36 and 4 at 2.46 Å) and 2 Y at 3.17 Å", "Ga1": "8 Ga (4 at 2.83, 2 at 2.92 and 2 at 3.21 Å) and 4 Y at 3.17 Å [cuboctahedron]", "Ga2": "1 Co at 2.30 Å, 8 Ga (4 at 2.83 and 4 at 2.98 Å) and 3 Y (1 at 2.97 and 2 at 3.28 Å) [distorted cuboctahedron]", "Ga3": "3 Co (1 at 2.36 and 2 at 2.46 Å), 6 Ga at 2.55 to 2.98 Å and 3 Y (2 at 3.00 and 1 at 3.23 Å)"}, "shortest_distances_of_other_pairs_Å": {"Co–Co": 3.89}, "lowest_mixture_of_other_formulas": [{"formula": "Y2Co3Ga9", "space_group": "Cmcm", "share_of_atoms": 0.518, "formation_energy_eV_per_atom": -0.457, "structure_is_from": "the Materials Project"}, {"formula": "Y4Co3Ga16", "space_group": "P4/mmm", "share_of_atoms": 0.426, "formation_energy_eV_per_atom": -0.512, "structure_is_from": "the Materials Project"}, {"formula": "YGa2", "space_group": "P6/mmm", "share_of_atoms": 0.056, "formation_energy_eV_per_atom": -0.773, "structure_is_from": "the Materials Project"}], "energy_above_that_mixture_meV_per_atom": 18}, "notes_on_the_results": {"notes": ["The relaxed crystal is itself among the listed phases, one built by analogy with a form of SmCoGa₄.", "No lower state came from starting with parallel or opposed spins."]}, "run_times": {"relaxation_and_ground_state": ["The learned potential PET-OMat, first guess at the structure, which DFT may not use (12 atoms): 10 s on 4 vCPUs (AMD EPYC).", "r²SCAN single point, 8 runs (12 atoms): from 10 s (48 k-points, spin-polarised) to 42 s (162 k-points, spin-polarised, light settings) on 4 vCPUs (AMD EPYC), summing to 2.5 min.", "r²SCAN single point, 5 runs: from 12 s (12 atoms, 480 k-points) to 39 s (24 atoms, 96 k-points, spin-polarised, light settings) on 16 vCPUs (AMD EPYC), summing to 2.1 min.", "r²SCAN relaxation, 2 runs (12 atoms): 11 s (480 k-points, 4 steps) and 13 s (200 k-points, 6 steps) on 16 vCPUs (AMD EPYC).", "r²SCAN single point with band energies (12 atoms, 240 k-points, bands at 217 k-points): 13 s on 16 vCPUs (AMD EPYC).", "Together these used 54 vCPU-minutes."]}}